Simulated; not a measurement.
{"formula": "FrMn(O2)Cl3", "space_group": "Pcca", "property": "relaxed structure and formation energy", "method": {"name": "r²SCAN+U+rVV10 (U = 1.7 eV on Mn)", "program": "dft", "known_error": "On oxides and halides with a U in our tests, it missed measured formation enthalpies by 0.03 eV per atom and volumes by 2% on average."}, "notes": ["The hull is built from a list of measured and predicted phases of these elements, in the same method. Most of those were relaxed by a learned potential and then loosely by DFT, which in a few left the potential's cell as it was.", "The energies of the metals with a U, and of O₂, F₂ and Cl₂, each have a shift that is fitted to measured formation enthalpies.", "A label such as Cl1 counts that element's sites, in the structure's order.", "The formation energy is relative to bcc Fr (a calculated form, as the solid has never been made), Mn's fitted energy, O₂'s fitted energy and Cl₂'s fitted energy.", "Our list of phases has no other structure of this formula, so none was compared.", "Nearly all the compounds of Fr from which the hull is built are copies of like elements' compounds, so a missing competing phase is likelier than usual.", "Francium has no stable isotope, so this crystal is radioactive.", "Its gap is called direct or indirect in the zone of the magnetic cell, which is twice as large as the crystal's primitive cell and folds its bands.", "In our tests on five chlorides and bromides, the gap in r²SCAN with a U was up to 1.5 eV too narrow.", "r²SCAN+U+rVV10 can choose the wrong magnetic order, or give one to a crystal that really has none."], "caution": "Some of these results are doubtful; see the notes after them.", "structure": {"cell": {"a": 8.848, "b": 7.081, "c": 11.751}, "sites": [["Fr", "4d", 0.25, 0, 0.1119], ["Mn", "4c", 0, 0.453, 0.25], ["O", "8f", 0.0353, 0.2749, 0.7974], ["Cl", "4e", 0.25, 0.5, 0.1416], ["Cl", "8f", 0.1026, 0.2447, 0.3759]], "relaxed_in": "r²SCAN+U+rVV10 (U = 1.7 eV on Mn)", "before_relaxation": {"source": "a guess, made by putting other elements into another crystal's structure, with its cell estimated from like compounds, by learned potentials and a fit to DFT's volumes", "space_group": "Pcca", "cell": {"a": 9.225, "b": 7.288, "c": 11.953}, "sites": [["Fr", "4d", 0.25, 0, 0.1429], ["Mn", "4c", 0, 0.4692, 0.25], ["O", "8f", 0.0266, 0.2754, 0.802], ["Cl", "4e", 0.25, 0.5, 0.1675], ["Cl", "8f", 0.0731, 0.2713, 0.3851]]}}, "values": {"formation_energy_eV_per_atom": -1.301, "energy_above_hull_meV_per_atom": 183, "band_gap_eV": 1.03, "gap_is_direct": true, "least_direct_gap_eV": 1.03, "density_g_per_cm3": 3.76, "volume_Å3_per_atom": 26.29, "magnetic_order": "antiferromagnetic", "kind_of_order_is_decided_in_this_method": true, "net_moment_μB_per_formula_unit": 0.0, "dimensions_of_bonding": 3, "is_polar": false, "nearest_neighbours_Å": {"O–O": 1.28, "Mn–O": 2.03, "Mn–Cl": 2.28, "Fr–O": 3.36}, "neighbours": {"Fr": "4 O (2 at 3.36 and 2 at 3.49 Å) and 8 Cl at 3.52 to 3.79 Å", "Mn": "2 O at 2.03 Å (37° apart) and 4 Cl (2 at 2.28 and 2 at 2.57 Å)", "O": "1 O at 1.28 Å, 1 Mn at 2.03 Å (O–O–Mn 72°) and 2 Fr at 3.36 and 3.49 Å", "Cl1": "2 Mn at 2.57 Å (121° apart) and 2 Fr at 3.56 Å", "Cl2": "1 Mn at 2.28 Å and 3 Fr (1 at 3.52, 1 at 3.57 and 1 at 3.79 Å)"}, "lowest_mixture_of_other_formulas": [{"formula": "FrCl3", "space_group": "Pnma", "share_of_atoms": 0.571, "formation_energy_eV_per_atom": -1.21, "structure_is_by_analogy": true}, {"formula": "MnO2", "space_group": "P4_2/mnm", "share_of_atoms": 0.429, "formation_energy_eV_per_atom": -1.849, "structure_is_from": "the Materials Project"}], "energy_above_that_mixture_meV_per_atom": 183}, "notes_on_the_results": {"notes": ["No distortion of lower symmetry was looked for, except any that an order of spins or orbitals brings, so the crystal may be unstable against one.", "Through its 2 O and 4 Cl, Mn shares corners with 2 Mn (Mn–Cl–Mn 121°). That count leaves out Fr.", "The crystal holds O₂ or O₃ units that are hardly reduced. They gain from oxygen's fitted energy without having reacted, so it looks more stable than it is.", "Occupations of the d shells' natural orbitals, out of 1 for each spin, with U = 1.7 eV on Mn: Mn, majority 1.00 × 2, 0.99 × 2, 0.70 and minority 0.20, 0.13, 0.07, 0.05 × 2.", "The electrons with a U may settle in several states, and this is the lowest that a search found in this cell.", "A further run with spin–orbit coupling didn't finish."]}, "run_times": {"relaxation_and_ground_state": ["r²SCAN+U+rVV10 single point, 101 runs (spin-polarised): from 20 s (28 atoms, 8 k-points, light settings) to 14 min (56 atoms, 36 k-points) on 16 vCPUs, summing to 4.7 h.", "r²SCAN+U+rVV10 single point, 2 runs (28 atoms, 8 k-points, spin-polarised, light settings): 79 to 88 s each on 4 vCPUs (Intel Xeon).", "r²SCAN+U+rVV10 search for the lowest filling of the orbitals, 2 runs (28 atoms, 4 k-points, spin-polarised, light settings): 61 s to 4.2 min each on 4 vCPUs (Intel Xeon).", "r²SCAN+U+rVV10 search for the lowest filling of the orbitals (56 atoms, 2 k-points, spin-polarised, light settings): 1.7 min on 16 vCPUs (Intel Xeon).", "r²SCAN+U+rVV10 relaxation, 6 runs (spin-polarised): from 6.1 min (28 atoms, 36 k-points, 7 steps) to 17 min (28 atoms, 48 k-points, 13 steps) on 16 vCPUs (Intel Xeon), summing to 66 min.", "r²SCAN+U+rVV10 single point with band energies, 3 runs (56 atoms, spin-polarised): from 5.1 min (8 k-points, bands at 14 k-points) to 16 min (32 k-points, bands at 53 k-points) on 16 vCPUs (Intel Xeon), summing to 30 min.", "r²SCAN+U+rVV10+SOC single point with band energies, out of memory (56 atoms, 8 k-points, bands at 14 k-points): 21 min on 32 vCPUs (Intel Xeon).", "Together these used 112 vCPU-hours."]}}